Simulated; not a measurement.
{"title": "The residual resistivity of RuSi (CsCl type) with Si on sites of Ru, 2.8 for each 100 of all its sites, which is 6% of its Ru sites", "composition, at.%": {"Si": 52.8, "Ru": 47.2}, "the perfect crystal": "RuSi (CsCl type), Pm-3m (221)", "series": ["The residual resistivity of RuSi (CsCl type) with Si on sites of Ru", "The residual resistivity of RuSi (CsCl type) with defects, about 3 for each 100 of all the crystal's sites", "The residual resistivity of silicides with Si on sites of the other element, about 3 for each 100 of all the crystal's sites"], "method": "The Kubo–Greenwood formula, summed by our own script on the levels and velocities of plane-wave PAW DFT in VASP 6.6.1, in r²SCAN, PBEsol and LDA, all on structures that PBEsol relaxed at 400 eV on 2×2×2 k-points. Each method has one self-consistent run on each cell, on 8 other inequivalent k-points, at 400 eV, with a Gaussian smearing of 0.1 eV and the PBE PAW datasets Si and Ru. The runs have no spin, and no moments were tried. A periodic cell conducts perfectly by itself, so each one's conductivity, as a mean over directions, was summed with an added scattering rate η of 0.1 to 0.5 eV (a Lorentzian's half width), and fitted to 1/(ρ + aη) + cη. The result is the cells' mean ρ, and the extrapolation is our own. The atoms are at rest, so it leaves out phonons, as well as grain boundaries, surfaces, spin–orbit coupling and localisation beyond the cell.", "structures found by": "Three supercells of different shapes each had 106 Si and 106 Ru sites. In each, 6 random Ru atoms were replaced by Si. Each cell was shaken and relaxed on the learned potential PET-MAD, and PBEsol then relaxed its atoms and its cell. The disorder is frozen in, and wasn't annealed. We didn't calculate whether the crystal would hold so much, or would hold it in this form, so a real film may instead have other defects, clusters or a second phase.", "our tests": "We compared about 680 of our results with about 3 defects for each 100 sites, in PBEsol, with the dilute limit by another method and program, which they needn't match exactly. In hosts with ample carriers, about 530 defects with no spin gave a median of 0.99 times that limit, with four fifths between 0.78 and 1.22 times, and all between 0.3 and 2.5. Another 70 weak scatterers, whose limit is under 5 µΩ·cm, gave 0.8 to 2.3 times, and 34 that were run with spin 0.2 to 1.9. In semimetals and other hosts with few carriers, 46 gave 0.1 to 3.3 times. That leaves out the cases that we call unresolved and ten whose guests lay in another place, and no larger amount was compared. The functionals share these errors, so their spread is no bound on them.", "lab check": "This method narrowly passed its lab check on crystals. r²SCAN (or PBEsol, for three with moments) was off by a factor of 1.32 on average, where our limit for passing is 1.35, against the measured residual resistivities of 21 crystals with 2 to 26% of vacancies or solutes. It gave 0.6 to 1.3 times the measured value, but 3.5 times for one nitride whose perfect crystal is unstable. It put in the right order all ten pairs that differ only in amount, and whose measured values differ by over 20%. None had interstitials or exchanged atoms, and none was of NiAl, TiN, Ru, Mo, Rh or Ir.", "doubts": ["Some of these results are doubtful; see the notes after them."], "results": {"r²SCAN": {"the residual resistivity, in µΩ·cm": 23.9, "the same from each cell alone, µΩ·cm": [20.5, 23.7, 27.4], "the same from η of 0.2 to 0.6 eV, µΩ·cm": 29.2, "the same for the perfect crystal, which should give zero, µΩ·cm": 2.0, "states at the Fermi level, per eV and atom": 0.21, "the perfect crystal's states there": 0.12}, "PBEsol": {"the residual resistivity, in µΩ·cm": 23.6, "the same from each cell alone, µΩ·cm": [21.4, 22.8, 26.8], "the same from η of 0.2 to 0.6 eV, µΩ·cm": 28.6, "the same for the perfect crystal, which should give zero, µΩ·cm": 1.7, "states at the Fermi level, per eV and atom": 0.22, "the perfect crystal's states there": 0.14}, "LDA": {"the residual resistivity, in µΩ·cm": 22.2, "the same from each cell alone, µΩ·cm": [22.3, 21.6, 22.5], "the same from η of 0.2 to 0.6 eV, µΩ·cm": 26.6, "the same for the perfect crystal, which should give zero, µΩ·cm": 1.7, "states at the Fermi level, per eV and atom": 0.23, "the perfect crystal's states there": 0.14}}, "the methods' range, as % of their mean": 7, "the resistivity over the number of defects for each 100 of all the sites, µΩ·cm": {"r²SCAN": 8.4, "PBEsol": 8.3, "LDA": 7.8}, "each element's rough share of the states at the Fermi level within the atoms' spheres, in r²SCAN, %": {"Si": 25, "Ru": 75}, "the relaxed cells, in PBEsol": {"density, g/cm³": 8.33, "the perfect crystal's density, g/cm³": 8.67, "swelling over the perfect crystal with as many sites, % by volume (unsure by 0.5 points or more)": 0.8, "the largest principal strain of any cell against the perfect crystal, at equal volumes, % (unsure by up to 2 points)": 0.2, "rms move of the atoms from their sites, Å": 0.09, "shortest and typical distance from an atom of the first element to the nearest of the second, Å": {"Ru–Ru": [2.86, 2.91], "Ru–Si": [2.34, 2.49], "Si–Si": [2.33, 2.84]}}, "the first cell": {"vectors, Å": [[0.017, -11.674, 5.856], [2.916, -5.833, -11.696], [14.615, 2.903, 2.94]], "atoms, Å": [["Si", 3.96, -9.83, -7.71], ["Si", 4.35, -16.07, -4.35], ["Si", 4.36, -13.15, -4.3], ["Si", 4.4, -13.15, -1.42], ["Si", 4.51, -10.16, -4.43], ["Si", 4.39, -10.24, -1.43], ["Si", 4.32, -10.17, 1.42], ["Si", 4.39, -10.22, 4.45], ["Si", 4.29, -7.29, -7.35], ["Si", 17.15, -5.51, -5.99], ["Si", 4.41, -7.34, -4.34], ["Si", 4.4, -7.32, -1.43], ["Si", 4.38, -7.3, 1.49], ["Si", 4.46, -7.37, 4.35], ["Si", 4.36, -4.42, -7.3], ["Si", 4.42, -4.44, -4.37], ["Si", 4.4, -4.4, -1.44], ["Si", 4.39, -4.39, 1.49], ["Si", 7.43, -10.29, -7.38], ["Si", 4.36, -13.22, 1.46], ["Si", 4.44, -1.44, -1.45], ["Si", 4.36, -1.51, 1.47], ["Si", 7.21, -15.99, -4.39], ["Si", 7.31, -13.12, -4.33], ["Si", 7.32, -13.16, -1.43], ["Si", 7.28, -10.25, -4.35], ["Si", 5.69, -11.69, -6.07], ["Si", 7.32, -10.24, -1.42], ["Si", 7.41, -10.18, 1.42], ["Si", 7.33, -10.24, 4.42], ["Si", 5.85, -11.6, 2.81], ["Si", 7.65, -6.99, -7.62], ["Si", 7.36, -7.31, -4.3], ["Si", 6.06, -8.61, -6.11], ["Si", 7.32, -7.31, -1.42], ["Si", 7.34, -7.33, 1.47], ["Si", 7.33, -7.31, 4.39], ["Si", 10.23, -13.12, -4.36], ["Si", 7.29, -4.41, -7.27], ["Si", 7.32, -4.43, -4.36], ["Si", 7.32, -4.4, -1.44], ["Si", 7.33, -4.41, 1.46], ["Si", 10.25, -10.23, -7.28], ["Si", 7.36, -13.21, 1.47], ["Si", 7.26, -1.44, -1.47], ["Si", 7.37, -1.56, 1.44], ["Si", 10.24, -7.34, -7.27], ["Si", 7.46, -10.08, 7.2], ["Si", 10.23, -13.15, -1.44], ["Si", 10.22, -10.21, -4.38], ["Si", 10.25, -10.22, -1.46], ["Si", 10.25, -10.22, 1.47], ["Si", 10.24, -10.22, 4.39], ["Si", 10.24, -7.32, -4.36], ["Si", 10.26, -7.31, -1.45], ["Si", 10.25, -7.31, 1.48], ["Si", 10.27, -7.28, 4.37], ["Si", 13.15, -13.09, -4.4], ["Si", 10.26, -4.37, -7.21], ["Si", 8.99, -5.61, -9.0], ["Si", 10.25, -4.39, -4.34], ["Si", 10.26, -4.39, -1.45], ["Si", 10.23, -4.4, 1.48], ["Si", 10.25, -4.39, 4.4], ["Si", 10.23, -1.48, -4.37], ["Si", 10.22, -1.47, -1.46], ["Si", 10.21, -1.48, 1.48], ["Si", 13.16, -7.29, -7.29], ["Si", 10.2, 1.47, 1.47], ["Si", 13.15, -13.11, -1.47], ["Si", 13.16, -10.22, -4.37], ["Si", 13.17, -10.22, -1.45], ["Si", 13.18, -10.23, 1.48], ["Si", 13.16, -10.21, 4.4], ["Si", 13.18, -7.3, -4.38], ["Si", 13.18, -7.33, -1.45], ["Si", 13.17, -7.32, 1.47], ["Si", 13.15, -7.33, 4.38], ["Si", 13.16, -7.31, 7.31], ["Si", 13.12, -4.39, -7.3], ["Si", 13.15, -4.41, -4.39], ["Si", 13.13, -4.48, -1.41], ["Si", 13.17, -4.4, 1.47], ["Si", 13.16, -4.41, 4.38], ["Si", 16.09, -10.22, -4.37], ["Si", 13.11, -1.41, -4.46], ["Si", 13.01, -1.33, -1.3], ["Si", 13.16, -1.48, 1.49], ["Si", 13.12, -1.55, 4.36], ["Si", 13.15, 1.46, 1.45], ["Si", 15.9, -4.23, -7.48], ["Si", 16.06, -13.12, -1.45], ["Si", 16.12, -10.21, -1.46], ["Si", 16.09, -10.24, 1.49], ["Si", 1.48, -13.15, 1.48], ["Si", 16.06, -7.33, -4.34], ["Si", 16.12, -7.33, -1.43], ["Si", 1.48, -10.23, -1.45], ["Si", 1.47, -10.24, 1.47], ["Si", 1.47, -10.23, 4.39], ["Si", 15.73, -4.04, -4.05], ["Si", 16.13, -4.45, -1.41], ["Si", 1.47, -7.3, -1.47], ["Si", 1.47, -7.31, 1.46], ["Si", 4.29, -13.22, -7.4], ["Si", 16.07, -1.48, -4.38], ["Si", 1.56, -4.35, -4.32], ["Si", 14.37, -2.68, -2.65], ["Si", 1.46, -4.38, -1.44], ["Si", 1.49, -4.37, 1.48], ["Si", 1.47, -1.46, -1.45], ["Si", 4.43, -7.28, -10.26], ["Ru", 14.62, -3.02, 5.84], ["Ru", 14.61, -8.76, 8.78], ["Ru", 2.94, -14.6, -5.85], ["Ru", 2.92, -14.62, -2.91], ["Ru", 3.03, -11.7, -5.84], ["Ru", 2.95, -11.69, -2.9], ["Ru", 2.93, -11.7, 0.02], ["Ru", 2.96, -11.69, 2.95], ["Ru", 2.98, -8.8, -5.71], ["Ru", 2.94, -8.77, -2.84], ["Ru", 2.92, -8.76, 0.04], ["Ru", 2.93, -8.77, 2.95], ["Ru", 2.84, -5.9, -8.79], ["Ru", 3.01, -5.87, -5.81], ["Ru", 2.94, -5.85, -2.88], ["Ru", 2.93, -5.84, 0.04], ["Ru", 2.95, -5.88, 3.01], ["Ru", 2.92, -2.94, -5.84], ["Ru", 2.93, -2.92, -2.89], ["Ru", 2.92, -2.92, 0.02], ["Ru", 2.9, 0.04, 0.01], ["Ru", 5.84, -14.48, -5.83], ["Ru", 5.84, -14.6, -2.89], ["Ru", 5.86, -11.7, -2.82], ["Ru", 5.86, -11.71, 0.13], ["Ru", 5.96, -8.77, -8.65], ["Ru", 5.87, -8.79, -2.84], ["Ru", 5.86, -8.78, 0.05], ["Ru", 5.87, -8.85, 2.95], ["Ru", 5.86, -8.75, 5.88], ["Ru", 5.75, -5.84, -8.76], ["Ru", 5.89, -5.97, -5.82], ["Ru", 5.86, -5.89, -2.89], ["Ru", 5.85, -5.86, 0.02], ["Ru", 5.88, -5.93, 2.93], ["Ru", 5.84, -2.98, -5.83], ["Ru", 5.86, -2.98, -2.91], ["Ru", 5.85, -2.94, 0.01], ["Ru", 5.92, -3.03, 2.93], ["Ru", 5.84, 0.01, 0.18], ["Ru", 8.77, -14.67, -2.9], ["Ru", 8.76, -11.7, -5.83], ["Ru", 8.78, -11.71, -2.9], ["Ru", 8.79, -11.7, 0.02], ["Ru", 8.79, -11.69, 2.94], ["Ru", 8.72, -8.8, -5.81], ["Ru", 8.79, -8.78, -2.89], ["Ru", 8.8, -8.77, 0.01], ["Ru", 8.79, -8.77, 2.94], ["Ru", 8.81, -8.72, 5.83], ["Ru", 8.8, -5.87, -5.73], ["Ru", 8.79, -5.85, -2.85], ["Ru", 8.78, -5.86, 0.03], ["Ru", 8.79, -5.86, 2.94], ["Ru", 8.77, -2.94, -5.82], ["Ru", 8.8, -2.94, -2.9], ["Ru", 8.79, -2.94, 0.0], ["Ru", 8.8, -2.94, 2.94], ["Ru", 8.77, 0.0, 0.01], ["Ru", 11.69, -14.58, -2.91], ["Ru", 11.7, -11.67, -5.84], ["Ru", 11.7, -11.67, -2.91], ["Ru", 11.69, -11.67, 0.01], ["Ru", 11.7, -11.67, 2.94], ["Ru", 11.7, -8.76, -5.83], ["Ru", 11.71, -8.76, -2.91], ["Ru", 11.71, -8.76, 0.01], ["Ru", 11.71, -8.77, 2.92], ["Ru", 11.7, -8.76, 5.83], ["Ru", 11.62, -5.83, -8.77], ["Ru", 11.72, -5.85, -5.83], ["Ru", 11.7, -5.85, -2.91], ["Ru", 11.7, -5.86, 0.02], ["Ru", 11.71, -5.85, 2.93], ["Ru", 11.7, -5.84, 5.85], ["Ru", 11.67, -2.91, -5.84], ["Ru", 11.77, -2.92, -2.9], ["Ru", 11.69, -2.93, 0.02], ["Ru", 11.7, -2.94, 2.92], ["Ru", 11.65, 0.02, 0.04], ["Ru", 11.65, 0.0, 2.92], ["Ru", 14.57, -14.56, -2.99], ["Ru", 14.63, -11.68, -2.92], ["Ru", 14.62, -11.67, 0.01], ["Ru", 14.62, -11.76, 2.97], ["Ru", 14.62, -8.77, -5.84], ["Ru", 14.65, -8.8, -2.91], ["Ru", 14.64, -8.77, 0.02], ["Ru", 14.63, -8.8, 2.94], ["Ru", 14.64, -8.79, 5.86], ["Ru", 14.68, -5.85, -5.87], ["Ru", 14.62, -5.92, -2.9], ["Ru", 14.63, -5.86, 0.03], ["Ru", 14.63, -5.87, 2.93], ["Ru", 14.61, -5.91, 5.84], ["Ru", 14.55, -2.9, -5.94], ["Ru", 14.62, -2.93, -0.05], ["Ru", 14.62, -2.94, 2.9], ["Ru", 14.61, -0.02, 0.06], ["Ru", 14.59, 0.0, 3.02]]}, "notes_on_the_results": {"doubts": ["In r²SCAN, PBEsol and LDA a higher range of η moves the value by over 20%."]}, "run_times": ["relaxations with the learned potential PET-MAD, and not DFT, 4 runs (212 atoms): 35 to 108 s each on 4 vCPUs (AMD EPYC, Intel Xeon).", "PBEsol relaxation, in VASP, 5 runs (212 atoms): 320 to 2,604 s each on 32 vCPUs (AMD EPYC).", "r²SCAN single point with optical matrix elements, in VASP, 6 runs (212 atoms): 1,211 to 2,595 s each on 32 vCPUs (AMD EPYC, Intel Xeon).", "PBEsol single point with optical matrix elements, in VASP, 6 runs (212 atoms): 935 to 1,554 s each on 32 vCPUs (AMD EPYC, Intel Xeon).", "LDA single point with optical matrix elements, in VASP, 6 runs (212 atoms): 882 to 2,117 s each on 32 vCPUs (AMD EPYC, Intel Xeon)."]}